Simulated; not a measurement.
{"formula": "MgSnN2", "space_group": "Pna2_1", "property": "infrared spectrum", "method": {"name": "r²SCAN, from the harmonic vibrations at Γ and the Born charges", "program": "dft", "known_error": "In our tests of r²SCAN on 200 measured infrared and Raman lines of 41 crystals, half of the frequencies were within 1.6% and nine in ten within 7%, soft ones worst, but no intensity was compared with a measurement."}, "notes": ["By symmetry, the optical modes are 12A2, seen in Raman spectra alone; and 11A1 + 11B1 + 11B2, seen in both Raman and infrared spectra.", "The lines are at their harmonic, transverse frequencies. Stability away from Γ wasn't calculated. Only some are described one by one, mostly the strongest. Intensities are areas, averaged over directions and for a mole of the formula as it's written. A relative one has the largest as 100, and is null where symmetry forbids the line. Brackets give the direction of the field that is absorbed. Only the main shares of the kinetic energy are given. A line with no motion named may still stretch bonds.", "The values leave out spin–orbit coupling.", "The remaining notes are on the crystal's structure and ground state.", "The gap in r²SCAN is typically 20 to 30% too narrow, by our tests."], "caution": "Some of these results are doubtful; see the notes after them.", "structure": {"cell": {"a": 5.913, "b": 6.878, "c": 5.477}, "sites": [["Mg", "4a", 0.0831, 0.1245, 0], ["Sn", "4a", 0.0834, 0.6257, 0.0029], ["N", "4a", 0.0788, 0.622, 0.3821], ["N", "4a", 0.0852, 0.1276, 0.3844]], "relaxed_in": "r²SCAN", "starting_structure": "a calculated one from the Materials Project"}, "values": {"infrared_active_lines": 33, "strongest_line_cm-1": 554, "its_intensity_km_per_mol": 701, "total_intensity_km_per_mol": 3547, "highest_polar_longitudinal_frequency_cm-1": 720, "lines": [{"frequency_cm-1": 112, "symmetry": "A1 (∥ c)", "relative_intensity": 0, "raman_active": true, "kinetic_energy": "Sn 88%"}, {"frequency_cm-1": 464, "symmetry": "A1 (∥ c)", "relative_intensity": 99, "raman_active": true, "kinetic_energy": "N 72%, Mg 26%", "motion": "stretches Mg–N"}, {"frequency_cm-1": 489, "symmetry": "B1 (∥ a)", "relative_intensity": 75, "raman_active": true, "kinetic_energy": "N 72%, Mg 27%", "motion": "stretches Mg–N"}, {"frequency_cm-1": 497, "symmetry": "B2 (∥ b)", "relative_intensity": 31, "raman_active": true, "kinetic_energy": "N 80%, Mg 18%", "motion": "stretches Mg–N"}, {"frequency_cm-1": 533, "symmetry": "A1 (∥ c)", "relative_intensity": 53, "raman_active": true, "kinetic_energy": "N 87%", "motion": "stretches Sn–N and Mg–N"}, {"frequency_cm-1": 543, "symmetry": "B1 (∥ a)", "relative_intensity": 37, "raman_active": true, "kinetic_energy": "N 87%", "motion": "stretches Sn–N and Mg–N"}, {"frequency_cm-1": 554, "symmetry": "B2 (∥ b)", "relative_intensity": 100, "raman_active": true, "kinetic_energy": "N 87%", "motion": "stretches Sn–N and Mg–N"}, {"frequency_cm-1": 627, "symmetry": "B1 (∥ a)", "relative_intensity": 37, "raman_active": true, "kinetic_energy": "N 95%", "motion": "stretches Sn–N"}, {"frequency_cm-1": 628, "symmetry": "A1 (∥ c)", "relative_intensity": 26, "raman_active": true, "kinetic_energy": "N 95%", "motion": "stretches Sn–N"}, {"frequency_cm-1": 671, "symmetry": "A2", "relative_intensity": null, "raman_active": true, "kinetic_energy": "N 95%", "motion": "stretches Sn–N"}], "all_absorbing_lines_cm-1": [112, 117, 168, 171, 173, 196, 227, 255, 264, 293, 297, 324, 336, 351, 360, 464, 477, 478, 487, 489, 497, 533, 543, 554, 555, 583, 588, 612, 626, 627, 628, 664, 668], "their_relative_intensities": [0, 0, 0, 0, 0, 0, 0, 1, 1, 0, 1, 0, 2, 0, 0, 99, 2, 8, 0, 75, 31, 53, 37, 100, 0, 0, 3, 0, 19, 37, 26, 9, 0]}, "ground_state": {"method": "r²SCAN", "program": "dft", "energy_above_hull_meV_per_atom": 0, "magnetic_order": "none"}, "notes_on_the_results": {"notes": ["The second strongest line, at 464 cm⁻¹, is 99% as strong as the strongest, so a small error could make them change places.", "The Born charges, as means over directions and each element's atoms, are 1.89 for Mg, 3.26 for Sn and −2.58 for N."]}, "run_times": {"this_property": ["r²SCAN DFPT Γ-point phonons, permittivity and Born charges with their ground state (16 atoms, 72 k-points, 1,440-point k-mesh for the field's response in a reduced basis): 13 min on 16 vCPUs (Intel Xeon)."]}}